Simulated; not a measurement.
{"formula": "C35H30BrFN4O4", "space_group": "P1", "property": "band gap", "method": {"name": "HSE06, without phonons or spin–orbit coupling, but for the values that name the coupling", "program": "dft", "known_error": ""}, "notes": ["Coordinates of k are in the reciprocal axes of the conventional cell."], "caution": "The crystal's structure or ground state is in some doubt; see the notes after the results.", "values": {"band_gap_eV": 3.25, "gap_type": "direct", "valence_top_at": "zone-boundary point k = (0.5, 0, −0.5)", "conduction_bottom_at": "zone-boundary point k = (0.5, 0, −0.5)", "least_direct_gap_eV": 3.25, "band_gap_with_spin_orbit_eV": 3.25}, "structure": {"cell": {"a": 8.289, "b": 9.558, "c": 11.259, "alpha": 109.7, "beta": 95, "gamma": 111.38}, "sites": [["C", "1a", 0, 0, 0], ["C", "1a", -0.016, 0.4715, 0.4746], ["C", "1a", 0.0072, 0.9641, 0.1097], ["C", "1a", 0.0265, 0.4666, 0.8912], ["C", "1a", 0.0682, 0.3314, 0.8544], ["C", "1a", 0.1157, 0.2533, 0.5004], ["C", "1a", 0.138, 0.6116, 0.8839], ["C", "1a", 0.1351, 0.4706, 0.4301], ["C", "1a", 0.1826, 0.1367, 0.5129], ["C", "1a", 0.1859, 0.084, 0.6253], ["C", "1a", 0.1996, 0.3599, 0.4422], ["C", "1a", 0.2215, 0.3445, 0.8106], ["C", "1a", 0.2693, -0.0404, 0.5783], ["C", "1a", 0.2946, 0.6269, 0.8414], ["C", "1a", 0.2984, 0.7535, 0.2628], ["C", "1a", 0.2976, 0.2209, 0.7604], ["C", "1a", 0.3335, 0.4916, 0.8056], ["C", "1a", 0.3812, 0.6592, 0.196], ["C", "1a", 0.3873, 0.8717, 0.3875], ["C", "1a", 0.4416, 0.2186, 0.9568], ["C", "1a", 0.4783, 0.3264, 0.7388], ["C", "1a", 0.5171, 0.2448, 0.2317], ["C", "1a", 0.551, 0.685, 0.253], ["C", "1a", 0.5573, 0.8994, 0.4452], ["C", "1a", 0.5892, 0.0081, 0.1247], ["C", "1a", 0.5928, 0.1671, 0.123], ["C", "1a", 0.6397, 0.8066, 0.3766], ["C", "1a", 0.6285, 0.6087, 0.7494], ["C", "1a", 0.7576, 0.7334, 0.8777], ["C", "1a", 0.7653, 0.6978, 0.9876], ["C", "1a", 0.7787, 0.2791, 0.1233], ["C", "1a", 0.8761, 0.8853, 0.8845], ["C", "1a", 0.8902, 0.8128, 0.1027], ["C", "1a", 0.8986, 0.3676, 0.5328], ["C", "1a", 0.9663, 0.2598, 0.5465], ["H", "1a", -0.0192, 0.2176, 0.8585], ["H", "1a", 0.091, 0.1178, 0.0045], ["H", "1a", 0.102, 0.0532, 0.2005], ["H", "1a", 0.1039, 0.7156, 0.9127], ["H", "1a", 0.1663, 0.7352, 0.2195], ["H", "1a", 0.2013, 0.5548, 0.3871], ["H", "1a", 0.2914, 0.0168, 0.7954], ["H", "1a", 0.3176, 0.3575, 0.4086], ["H", "1a", 0.314, 0.5654, 0.0991], ["H", "1a", 0.3814, 0.7409, 0.8374], ["H", "1a", 0.3833, 0.1576, 0.2231], ["H", "1a", 0.4529, 0.9231, 0.1131], ["H", "1a", 0.5136, 0.3571, 0.2305], ["H", "1a", 0.5735, 0.668, 0.6998], ["H", "1a", 0.6124, 0.6094, 0.1997], ["H", "1a", 0.5996, 0.2734, 0.325], ["H", "1a", 0.6211, 0.9927, 0.5426], ["H", "1a", 0.643, -0.0489, 0.0467], ["H", "1a", 0.6698, 0.0318, 0.2172], ["H", "1a", 0.6733, 0.581, 0.9841], ["H", "1a", 0.6989, 0.5515, 0.6858], ["H", "1a", 0.7743, 0.8315, 0.4201], ["H", "1a", 0.7894, 0.3998, 0.134], ["H", "1a", 0.7815, 0.3689, 0.568], ["H", "1a", 0.8131, 0.2232, 0.0332], ["H", "1a", 0.8748, 0.2921, 0.2035], ["H", "1a", 0.8717, 0.9132, 0.7987], ["H", "1a", 0.8946, 0.7847, 0.1883], ["H", "1a", 0.9012, 0.1796, 0.5927], ["H", "1a", 0.9057, 0.4579, 0.9241], ["O", "1a", 0.2956, 0.8758, 0.6316], ["O", "1a", 0.4679, 0.1107, -0.0028], ["O", "1a", 0.5137, 0.3676, 0.0117], ["O", "1a", 0.5906, 0.2787, 0.7038], ["N", "1a", 0.2517, 0.067, 0.4255], ["N", "1a", 0.3044, -0.0365, 0.4635], ["N", "1a", 0.3161, 0.1366, 0.8419], ["N", "1a", 0.4816, 0.477, 0.7605], ["Br", "1a", 0.8865, 0.6152, 0.4537], ["F", "1a", 0.0153, 0.0021, 0.6382]], "relaxed_in": "r²SCAN+rVV10", "starting_structure": "a measured one from the Crystallography Open Database"}, "ground_state": {"method": "r²SCAN+rVV10", "program": "dft", "energy_above_hull_meV_per_atom": 239, "band_gap_eV": 2.45, "magnetic_order": "none"}, "notes_on_the_results": {"notes": ["Spin–orbit coupling doesn't change the gap in r²SCAN on this structure, and so is taken not to change HSE06's.", "The remaining notes are on the crystal's structure and ground state.", "The crystal's relaxation moved far from the starting structure.", "Its volume ends 8% smaller than in the measured structure from which it began. The calculation leaves out thermal and zero-point expansion."]}, "run_times": {"this_property": ["HSE06 single point with band energies (75 atoms, 12 k-points, bands at 6 k-points): 1.7 min on 32 vCPUs (Intel Xeon).", "r²SCAN single point, 2 runs (75 atoms): 25 s (18 k-points) and 70 s (60 k-points) on 16 vCPUs (Intel Xeon).", "r²SCAN single point with band energies, 3 runs (75 atoms, 18 k-points): from 57 s (bands at 15 k-points) to 93 s (bands at 69 k-points) on 16 vCPUs (Intel Xeon), summing to 3.6 min.", "r²SCAN+SOC single point with band energies (75 atoms, 18 k-points, with a search for the band edges over many further k-points): 6.3 min on 16 vCPUs (Intel Xeon).", "Together these used 3.9 vCPU-hours.", "Of these, the runs added for a study of the band edges with spin–orbit coupling (methods run: r²SCAN, r²SCAN+SOC) used 3.1 vCPU-hours.", "A calculation may also rest on runs that weren't added for it."]}}